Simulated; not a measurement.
{"series": "On CaF₂(111), one Ca atom takes one CH₃ after another", "what_changes": "their number", "about": "These values are gathered from the members' own records, and the series may have further members that aren't given here. A pair of members is compared in the methods that have both. The methods disagree on it if two put it in opposite orders, each by more than any stated margin, and it's otherwise too close to tell if one is within that margin. Signs are counted likewise. A percentage is null where the mean size is within the margin. Agreement between methods doesn't show that they're right.", "quantities": [{"quantity": "the energy to take up the last ligand from its acid, in eV", "methods_and_checks": ["A model of a step in thermal atomic layer etching. Materials and reagents are varied systematically, so this pair needn't be a known or workable etch. Each value is the energy of its equation's right side less the left, so a large positive one is a very unfavourable step. What isn't in square brackets is a gas. Each gas is the one written molecule, though some would condense or form dimers, as those of Al and Ga do strongly. Plane-wave PAW DFT, with no zero-point terms. Learned potentials proposed the structures, r²SCAN+rVV10 converged them, and any other method is a single point on those. RPBE has no dispersion term, so can put a state that dispersion binds, as it does a large adsorbed molecule, far too high. This sort missed our check against the temperatures at which chlorosilanes and TiCl₄ begin to etch fluoride powders, which tests only an order. Over 17 cases, the energy of an atom's whole removal from one flat face in r²SCAN+rVV10 put 28 of 38 like pairs (74%) in the measured order, where the mark was 75% and chance gives 50%. Those cases rest on seven slabs, and no other ligand or sort of surface was tested. With two or more ligands on the atom, one search alone can miss a far lower form. "], "members": [{"member": "1", "note": "[surface] + CH₄ → [Ca with 1 CH₃] + HF.", "r²SCAN+rVV10": 3.21, "HSE06-D3(BJ)": 3.06, "rev-vdW-DF2": 3.15, "RPBE": 3.21, "ωB97M-V": 3.14}, {"member": "2", "note": "[Ca with 1 CH₃] + CH₄ → [Ca with 2 CH₃] + HF. With 2 CH₃, a form with a ligand on a neighbouring atom may lie lower.", "r²SCAN+rVV10": 3.23, "HSE06-D3(BJ)": 3.07, "rev-vdW-DF2": 3.16, "RPBE": 3.25, "ωB97M-V": 3.15}], "agreement": {"margin": 0.03, "all methods but RPBE": {"on_each_member's_sign": {"agree": 2, "disagree": 0}, "on_each_pair's_order": {"agree": 0, "disagree": 0, "too_close_to_tell": 1}}, "all methods": {"on_each_member's_sign": {"agree": 2, "disagree": 0}, "on_each_pair's_order": {"agree": 0, "disagree": 0, "too_close_to_tell": 1}}, "HSE06-D3(BJ) against r²SCAN+rVV10": {"on_each_member's_sign": {"agree": 2, "disagree": 0}, "on_each_pair's_order": {"agree": 0, "disagree": 0, "too_close_to_tell": 1}, "mean_difference": -0.155, "mean_absolute_difference_as_percent_of_the_mean_size": 4.8, "mean_absolute_difference_in_changes_between_members_as_percent_of_their_mean_size": null}, "rev-vdW-DF2 against r²SCAN+rVV10": {"on_each_member's_sign": {"agree": 2, "disagree": 0}, "on_each_pair's_order": {"agree": 0, "disagree": 0, "too_close_to_tell": 1}, "mean_difference": -0.065, "mean_absolute_difference_as_percent_of_the_mean_size": 2.0, "mean_absolute_difference_in_changes_between_members_as_percent_of_their_mean_size": null}, "ωB97M-V against r²SCAN+rVV10": {"on_each_member's_sign": {"agree": 2, "disagree": 0}, "on_each_pair's_order": {"agree": 0, "disagree": 0, "too_close_to_tell": 1}, "mean_difference": -0.075, "mean_absolute_difference_as_percent_of_the_mean_size": 2.3, "mean_absolute_difference_in_changes_between_members_as_percent_of_their_mean_size": null}, "RPBE against r²SCAN+rVV10": {"on_each_member's_sign": {"agree": 2, "disagree": 0}, "on_each_pair's_order": {"agree": 0, "disagree": 0, "too_close_to_tell": 1}, "mean_difference": 0.01, "mean_absolute_difference_as_percent_of_the_mean_size": 0.3, "mean_absolute_difference_in_changes_between_members_as_percent_of_their_mean_size": null}}}, {"quantity": "the energy for the atom to leave with its ligands, in eV", "methods_and_checks": ["A model of a step in thermal atomic layer etching. Materials and reagents are varied systematically, so this pair needn't be a known or workable etch. Each value is the energy of its equation's right side less the left, so a large positive one is a very unfavourable step. What isn't in square brackets is a gas. Each gas is the one written molecule, though some would condense or form dimers, as those of Al and Ga do strongly. Plane-wave PAW DFT, with no zero-point terms. Learned potentials proposed the structures, r²SCAN+rVV10 converged them, and any other method is a single point on those. RPBE has no dispersion term, so can put a state that dispersion binds, as it does a large adsorbed molecule, far too high. This sort missed our check against the temperatures at which chlorosilanes and TiCl₄ begin to etch fluoride powders, which tests only an order. Over 17 cases, the energy of an atom's whole removal from one flat face in r²SCAN+rVV10 put 28 of 38 like pairs (74%) in the measured order, where the mark was 75% and chance gives 50%. Those cases rest on seven slabs, and no other ligand or sort of surface was tested. With two or more ligands on the atom, one search alone can miss a far lower form. "], "members": [{"member": "1", "note": "[Ca with 1 CH₃] → [vacancy] + CaF(CH₃).", "r²SCAN+rVV10": 6.12, "HSE06-D3(BJ)": 6.04, "rev-vdW-DF2": 5.47, "RPBE": 4.18, "ωB97M-V": 6.18}, {"member": "2", "note": "[Ca with 2 CH₃] → [vacancy] + Ca(CH₃)₂. With 2 CH₃, a form with a ligand on a neighbouring atom may lie lower.", "r²SCAN+rVV10": 5.73, "HSE06-D3(BJ)": 5.67, "rev-vdW-DF2": 5.09, "RPBE": 3.67, "ωB97M-V": 5.76}], "agreement": {"margin": 0.03, "all methods but RPBE": {"on_each_member's_sign": {"agree": 2, "disagree": 0}, "on_each_pair's_order": {"agree": 1, "disagree": 0}}, "all methods": {"on_each_member's_sign": {"agree": 2, "disagree": 0}, "on_each_pair's_order": {"agree": 1, "disagree": 0}}, "HSE06-D3(BJ) against r²SCAN+rVV10": {"on_each_member's_sign": {"agree": 2, "disagree": 0}, "on_each_pair's_order": {"agree": 1, "disagree": 0}, "mean_difference": -0.07, "mean_absolute_difference_as_percent_of_the_mean_size": 1.2, "mean_absolute_difference_in_changes_between_members_as_percent_of_their_mean_size": 5.1}, "rev-vdW-DF2 against r²SCAN+rVV10": {"on_each_member's_sign": {"agree": 2, "disagree": 0}, "on_each_pair's_order": {"agree": 1, "disagree": 0}, "mean_difference": -0.645, "mean_absolute_difference_as_percent_of_the_mean_size": 10.9, "mean_absolute_difference_in_changes_between_members_as_percent_of_their_mean_size": 2.6}, "ωB97M-V against r²SCAN+rVV10": {"on_each_member's_sign": {"agree": 2, "disagree": 0}, "on_each_pair's_order": {"agree": 1, "disagree": 0}, "mean_difference": 0.045, "mean_absolute_difference_as_percent_of_the_mean_size": 0.8, "mean_absolute_difference_in_changes_between_members_as_percent_of_their_mean_size": 7.7}, "RPBE against r²SCAN+rVV10": {"on_each_member's_sign": {"agree": 2, "disagree": 0}, "on_each_pair's_order": {"agree": 1, "disagree": 0}, "mean_difference": -2.0, "mean_absolute_difference_as_percent_of_the_mean_size": 33.8, "mean_absolute_difference_in_changes_between_members_as_percent_of_their_mean_size": 30.8}}}, {"quantity": "the energy of the whole removal from this site, in eV", "methods_and_checks": ["A model of a step in thermal atomic layer etching. Materials and reagents are varied systematically, so this pair needn't be a known or workable etch. Each value is the energy of its equation's right side less the left, so a large positive one is a very unfavourable step. What isn't in square brackets is a gas. Each gas is the one written molecule, though some would condense or form dimers, as those of Al and Ga do strongly. Plane-wave PAW DFT, with no zero-point terms. Learned potentials proposed the structures, r²SCAN+rVV10 converged them, and any other method is a single point on those. RPBE has no dispersion term, so can put a state that dispersion binds, as it does a large adsorbed molecule, far too high. This sort missed our check against the temperatures at which chlorosilanes and TiCl₄ begin to etch fluoride powders, which tests only an order. Over 17 cases, the energy of an atom's whole removal from one flat face in r²SCAN+rVV10 put 28 of 38 like pairs (74%) in the measured order, where the mark was 75% and chance gives 50%. Those cases rest on seven slabs, and no other ligand or sort of surface was tested. With two or more ligands on the atom, one search alone can miss a far lower form. "], "members": [{"member": "1", "note": "[surface] + CH₄ → [vacancy] + CaF(CH₃) + HF.", "r²SCAN+rVV10": 9.33, "HSE06-D3(BJ)": 9.09, "rev-vdW-DF2": 8.62, "RPBE": 7.4, "ωB97M-V": 9.32}, {"member": "2", "note": "[surface] + 2 CH₄ → [vacancy] + Ca(CH₃)₂ + 2 HF.", "r²SCAN+rVV10": 12.17, "HSE06-D3(BJ)": 11.8, "rev-vdW-DF2": 11.4, "RPBE": 10.13, "ωB97M-V": 12.06}], "agreement": {"margin": 0.03, "all methods but RPBE": {"on_each_member's_sign": {"agree": 2, "disagree": 0}, "on_each_pair's_order": {"agree": 1, "disagree": 0}}, "all methods": {"on_each_member's_sign": {"agree": 2, "disagree": 0}, "on_each_pair's_order": {"agree": 1, "disagree": 0}}, "HSE06-D3(BJ) against r²SCAN+rVV10": {"on_each_member's_sign": {"agree": 2, "disagree": 0}, "on_each_pair's_order": {"agree": 1, "disagree": 0}, "mean_difference": -0.305, "mean_absolute_difference_as_percent_of_the_mean_size": 2.8, "mean_absolute_difference_in_changes_between_members_as_percent_of_their_mean_size": 4.6}, "rev-vdW-DF2 against r²SCAN+rVV10": {"on_each_member's_sign": {"agree": 2, "disagree": 0}, "on_each_pair's_order": {"agree": 1, "disagree": 0}, "mean_difference": -0.74, "mean_absolute_difference_as_percent_of_the_mean_size": 6.9, "mean_absolute_difference_in_changes_between_members_as_percent_of_their_mean_size": 2.1}, "ωB97M-V against r²SCAN+rVV10": {"on_each_member's_sign": {"agree": 2, "disagree": 0}, "on_each_pair's_order": {"agree": 1, "disagree": 0}, "mean_difference": -0.06, "mean_absolute_difference_as_percent_of_the_mean_size": 0.6, "mean_absolute_difference_in_changes_between_members_as_percent_of_their_mean_size": 3.5}, "RPBE against r²SCAN+rVV10": {"on_each_member's_sign": {"agree": 2, "disagree": 0}, "on_each_pair's_order": {"agree": 1, "disagree": 0}, "mean_difference": -1.98, "mean_absolute_difference_as_percent_of_the_mean_size": 18.5, "mean_absolute_difference_in_changes_between_members_as_percent_of_their_mean_size": 3.9}}}, {"quantity": "the energy of the whole removal from the bulk crystal, in eV", "methods_and_checks": ["A model of a step in thermal atomic layer etching. Materials and reagents are varied systematically, so this pair needn't be a known or workable etch. Each value is the energy of its equation's right side less the left, so a large positive one is a very unfavourable step. What isn't in square brackets is a gas. Each gas is the one written molecule, though some would condense or form dimers, as those of Al and Ga do strongly. Plane-wave PAW DFT, with no zero-point terms. Learned potentials proposed the structures, r²SCAN+rVV10 converged them, and any other method is a single point on those. RPBE has no dispersion term, so can put a state that dispersion binds, as it does a large adsorbed molecule, far too high. This sort missed our check against the temperatures at which chlorosilanes and TiCl₄ begin to etch fluoride powders, which tests only an order. Over 17 cases, the energy of an atom's whole removal from one flat face in r²SCAN+rVV10 put 28 of 38 like pairs (74%) in the measured order, where the mark was 75% and chance gives 50%. Those cases rest on seven slabs, and no other ligand or sort of surface was tested. With two or more ligands on the atom, one search alone can miss a far lower form. "], "members": [{"member": "1", "note": "[Ca's share of the crystal] + CH₄ → CaF(CH₃) + HF.", "r²SCAN+rVV10": 7.4, "HSE06-D3(BJ)": 7.21, "rev-vdW-DF2": 6.82, "RPBE": 5.84, "ωB97M-V": 7.26}, {"member": "2", "note": "[Ca's share of the crystal] + 2 CH₄ → Ca(CH₃)₂ + 2 HF.", "r²SCAN+rVV10": 10.23, "HSE06-D3(BJ)": 9.91, "rev-vdW-DF2": 9.6, "RPBE": 8.58, "ωB97M-V": 10.0}], "agreement": {"margin": 0.03, "all methods but RPBE": {"on_each_member's_sign": {"agree": 2, "disagree": 0}, "on_each_pair's_order": {"agree": 1, "disagree": 0}}, "all methods": {"on_each_member's_sign": {"agree": 2, "disagree": 0}, "on_each_pair's_order": {"agree": 1, "disagree": 0}}, "HSE06-D3(BJ) against r²SCAN+rVV10": {"on_each_member's_sign": {"agree": 2, "disagree": 0}, "on_each_pair's_order": {"agree": 1, "disagree": 0}, "mean_difference": -0.255, "mean_absolute_difference_as_percent_of_the_mean_size": 2.9, "mean_absolute_difference_in_changes_between_members_as_percent_of_their_mean_size": 4.6}, "rev-vdW-DF2 against r²SCAN+rVV10": {"on_each_member's_sign": {"agree": 2, "disagree": 0}, "on_each_pair's_order": {"agree": 1, "disagree": 0}, "mean_difference": -0.605, "mean_absolute_difference_as_percent_of_the_mean_size": 6.9, "mean_absolute_difference_in_changes_between_members_as_percent_of_their_mean_size": 1.8}, "ωB97M-V against r²SCAN+rVV10": {"on_each_member's_sign": {"agree": 2, "disagree": 0}, "on_each_pair's_order": {"agree": 1, "disagree": 0}, "mean_difference": -0.185, "mean_absolute_difference_as_percent_of_the_mean_size": 2.1, "mean_absolute_difference_in_changes_between_members_as_percent_of_their_mean_size": 3.2}, "RPBE against r²SCAN+rVV10": {"on_each_member's_sign": {"agree": 2, "disagree": 0}, "on_each_pair's_order": {"agree": 1, "disagree": 0}, "mean_difference": -1.61, "mean_absolute_difference_as_percent_of_the_mean_size": 18.2, "mean_absolute_difference_in_changes_between_members_as_percent_of_their_mean_size": 3.2}}}, {"quantity": "the energy to take up the last ligand from another reagent, in eV", "methods_and_checks": ["A model of a step in thermal atomic layer etching. Materials and reagents are varied systematically, so this pair needn't be a known or workable etch. Each value is the energy of its equation's right side less the left, so a large positive one is a very unfavourable step. What isn't in square brackets is a gas. Each gas is the one written molecule, though some would condense or form dimers, as those of Al and Ga do strongly. Plane-wave PAW DFT, with no zero-point terms. Learned potentials proposed the structures, r²SCAN+rVV10 converged them, and any other method is a single point on those. RPBE has no dispersion term, so can put a state that dispersion binds, as it does a large adsorbed molecule, far too high. This sort missed our check against the temperatures at which chlorosilanes and TiCl₄ begin to etch fluoride powders, which tests only an order. Over 17 cases, the energy of an atom's whole removal from one flat face in r²SCAN+rVV10 put 28 of 38 like pairs (74%) in the measured order, where the mark was 75% and chance gives 50%. Those cases rest on seven slabs, and no other ligand or sort of surface was tested. With two or more ligands on the atom, one search alone can miss a far lower form. "], "members": [{"member": "1", "note": "[surface] + Al(CH₃)₃ → [Ca with 1 CH₃] + AlF(CH₃)₂.", "r²SCAN+rVV10": 1.04, "HSE06-D3(BJ)": 1.02, "rev-vdW-DF2": 1.04, "RPBE": 1.15, "ωB97M-V": 1.03}, {"member": "2", "note": "[Ca with 1 CH₃] + Al(CH₃)₃ → [Ca with 2 CH₃] + AlF(CH₃)₂. With 2 CH₃, a form with a ligand on a neighbouring atom may lie lower.", "r²SCAN+rVV10": 1.06, "HSE06-D3(BJ)": 1.03, "rev-vdW-DF2": 1.05, "RPBE": 1.19, "ωB97M-V": 1.04}], "agreement": {"margin": 0.03, "all methods but RPBE": {"on_each_member's_sign": {"agree": 2, "disagree": 0}, "on_each_pair's_order": {"agree": 0, "disagree": 0, "too_close_to_tell": 1}}, "all methods": {"on_each_member's_sign": {"agree": 2, "disagree": 0}, "on_each_pair's_order": {"agree": 0, "disagree": 0, "too_close_to_tell": 1}}, "HSE06-D3(BJ) against r²SCAN+rVV10": {"on_each_member's_sign": {"agree": 2, "disagree": 0}, "on_each_pair's_order": {"agree": 0, "disagree": 0, "too_close_to_tell": 1}, "mean_difference": -0.025, "mean_absolute_difference_as_percent_of_the_mean_size": 2.4, "mean_absolute_difference_in_changes_between_members_as_percent_of_their_mean_size": null}, "rev-vdW-DF2 against r²SCAN+rVV10": {"on_each_member's_sign": {"agree": 2, "disagree": 0}, "on_each_pair's_order": {"agree": 0, "disagree": 0, "too_close_to_tell": 1}, "mean_difference": -0.005, "mean_absolute_difference_as_percent_of_the_mean_size": 0.5, "mean_absolute_difference_in_changes_between_members_as_percent_of_their_mean_size": null}, "ωB97M-V against r²SCAN+rVV10": {"on_each_member's_sign": {"agree": 2, "disagree": 0}, "on_each_pair's_order": {"agree": 0, "disagree": 0, "too_close_to_tell": 1}, "mean_difference": -0.015, "mean_absolute_difference_as_percent_of_the_mean_size": 1.4, "mean_absolute_difference_in_changes_between_members_as_percent_of_their_mean_size": null}, "RPBE against r²SCAN+rVV10": {"on_each_member's_sign": {"agree": 2, "disagree": 0}, "on_each_pair's_order": {"agree": 0, "disagree": 0, "too_close_to_tell": 1}, "mean_difference": 0.12, "mean_absolute_difference_as_percent_of_the_mean_size": 11.4, "mean_absolute_difference_in_changes_between_members_as_percent_of_their_mean_size": null}}}, {"quantity": "the energy of the whole removal from this site by that reagent, in eV", "methods_and_checks": ["A model of a step in thermal atomic layer etching. Materials and reagents are varied systematically, so this pair needn't be a known or workable etch. Each value is the energy of its equation's right side less the left, so a large positive one is a very unfavourable step. What isn't in square brackets is a gas. Each gas is the one written molecule, though some would condense or form dimers, as those of Al and Ga do strongly. Plane-wave PAW DFT, with no zero-point terms. Learned potentials proposed the structures, r²SCAN+rVV10 converged them, and any other method is a single point on those. RPBE has no dispersion term, so can put a state that dispersion binds, as it does a large adsorbed molecule, far too high. This sort missed our check against the temperatures at which chlorosilanes and TiCl₄ begin to etch fluoride powders, which tests only an order. Over 17 cases, the energy of an atom's whole removal from one flat face in r²SCAN+rVV10 put 28 of 38 like pairs (74%) in the measured order, where the mark was 75% and chance gives 50%. Those cases rest on seven slabs, and no other ligand or sort of surface was tested. With two or more ligands on the atom, one search alone can miss a far lower form. "], "members": [{"member": "1", "note": "[surface] + Al(CH₃)₃ → [vacancy] + CaF(CH₃) + AlF(CH₃)₂.", "r²SCAN+rVV10": 7.16, "HSE06-D3(BJ)": 7.05, "rev-vdW-DF2": 6.51, "RPBE": 5.34, "ωB97M-V": 7.2}, {"member": "2", "note": "[surface] + 2 Al(CH₃)₃ → [vacancy] + Ca(CH₃)₂ + 2 AlF(CH₃)₂.", "r²SCAN+rVV10": 7.83, "HSE06-D3(BJ)": 7.72, "rev-vdW-DF2": 7.19, "RPBE": 6.01, "ωB97M-V": 7.83}], "agreement": {"margin": 0.03, "all methods but RPBE": {"on_each_member's_sign": {"agree": 2, "disagree": 0}, "on_each_pair's_order": {"agree": 1, "disagree": 0}}, "all methods": {"on_each_member's_sign": {"agree": 2, "disagree": 0}, "on_each_pair's_order": {"agree": 1, "disagree": 0}}, "HSE06-D3(BJ) against r²SCAN+rVV10": {"on_each_member's_sign": {"agree": 2, "disagree": 0}, "on_each_pair's_order": {"agree": 1, "disagree": 0}, "mean_difference": -0.11, "mean_absolute_difference_as_percent_of_the_mean_size": 1.5, "mean_absolute_difference_in_changes_between_members_as_percent_of_their_mean_size": 0.0}, "rev-vdW-DF2 against r²SCAN+rVV10": {"on_each_member's_sign": {"agree": 2, "disagree": 0}, "on_each_pair's_order": {"agree": 1, "disagree": 0}, "mean_difference": -0.645, "mean_absolute_difference_as_percent_of_the_mean_size": 8.6, "mean_absolute_difference_in_changes_between_members_as_percent_of_their_mean_size": 1.5}, "ωB97M-V against r²SCAN+rVV10": {"on_each_member's_sign": {"agree": 2, "disagree": 0}, "on_each_pair's_order": {"agree": 1, "disagree": 0}, "mean_difference": 0.02, "mean_absolute_difference_as_percent_of_the_mean_size": 0.3, "mean_absolute_difference_in_changes_between_members_as_percent_of_their_mean_size": 6.0}, "RPBE against r²SCAN+rVV10": {"on_each_member's_sign": {"agree": 2, "disagree": 0}, "on_each_pair's_order": {"agree": 1, "disagree": 0}, "mean_difference": -1.82, "mean_absolute_difference_as_percent_of_the_mean_size": 24.3, "mean_absolute_difference_in_changes_between_members_as_percent_of_their_mean_size": 0.0}}}]}